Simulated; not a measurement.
{"material": "amorphous La₀.₆Ta₀.₄O₁.₉ on GaAs", "family": "amorphous insulators on silicon, germanium and other cubic channels", "design": {"channel": "GaAs", "host": "La", "guest": "Ta", "share": 0.4, "nitrogen": 0}, "what": "one periodic stack of partly crystallised La₀.₆Ta₀.₄O₁.₉ and GaAs(001), with two interfaces", "formula": "Ga48La24Ta16As40O88", "method": "A stack is periodic, with two abrupt interfaces on GaAs(001), and has no native oxide, interlayer, hydrogen or fixed charge. Both of the channel's faces end in Ga. The insulator has just enough extra anions to take the electrons of the faces' cut bonds. The insulator was melted and quenched between the faces by the learned potential PET-MAD, with every mass set to 25 u, under restraints that keep the channel whole, its back bonds free of anions, the anions apart and the film unpolarised. Then r²SCAN relaxed it for up to about eight steps at one k-point, with the channel's inner planes held, and lined up the two sides by the potentials at their atoms. The insulator's edges are medians over 6 cells of the glass alone, which PET-MAD quenched and r²SCAN relaxed. They are from PBE0 with 1/ε∞ of exact exchange, in one snapshot of PET-MAD's zero-point and 300 K vibrations. The channel's edges are HSE06's at r²SCAN's lattice, with the valence edge raised as spin–orbit coupling raises r²SCAN's. The code is our DFT code, but for the channel's lattice and spin–orbit shift and the glass's ε∞, which are VASP's.", "check_against_measurements": {"summary": "This method failed its check, against internal photoemission from one group on 12 channels and photoemission from seven groups on silicon. Between channels, a change in the insulator's conduction edge over the channel's valence edge was 0.68 eV off (root mean square), where 0.5 was allowed and predicting no change gives 0.70. A change of insulator was 0.69 eV off for electrons, against 0.64, and 0.87 for holes, against 0.92. Without silica, both were about twice as far off as predicting no change. Against internal photoemission, the conduction edges of insulators other than silica lay 0.5 eV too low on silicon, on average, and 0.5 eV too high on germanium. Barriers for holes were 0.7 eV too high on average, and Al₂O₃'s and HfO₂'s on silicon 0.9 to 2.3 eV too high. Nine of the alloy channels weren't compared, SiGe among them. The channel's gap, which the barrier for electrons subtracts, is unchecked, as are the density, the permittivity and the bonds.", "properties": {}}, "caveats": ["The potential feels no long-range field, and it sets where the ions near the interface end up, and so the interface's dipole. Melting eight pairs again in r²SCAN moved their mean barriers by up to 0.7 eV, and the standard errors leave that out.", "A stack has a gap if r²SCAN gives it over 0.3 eV at its one k-point. The others are averaged in, and the mean is unsound if they are the majority.", "By our own rule, a cell is partly crystallised if its cations' strongest Bragg peak is over half a perfect crystal's. Glassy ones have 0.15 to 0.4 of it, and some lie between.", "The hybrid's gaps of these glasses can miss those of real films by about 2 eV either way. Silica's is 9.9 eV against a measured 8.9 (Afanas'ev and Stesmans, 2000)."], "against_photoemission": "This very pair wasn't compared. In the check's AlLaO₃ on GaAs, the insulator's conduction edge over the channel's valence edge is 0.48 eV above one group's measured value, and the barrier for holes is 0.13 eV below what follows from that group's gap of the insulator. This design may miss by another amount.", "this_stack": {"electron_barrier_ev": 2.035, "hole_barrier_ev": 2.607, "r2scan_gap_at_one_k_point_ev": 1.734}, "mean_of_all_stacks": {"electron_barrier_ev": 2.02, "hole_barrier_ev": 2.621, "percent_with_a_gap": 100.0}, "partly_crystallised": true, "strongest_bragg_peak_of_the_cations": 0.517, "mean_atom_of_the_channel_faces": {"bonds_to_insulator_anions": 1.938, "bonds_to_insulator_cations": 0.062, "bonds_along_the_face": 0.0, "share_with_under_four_bonds": 0.125}, "largest_force_left_ev_angstrom": 0.576, "quench_ps": 13.8, "structure_from_learned_potential": {"lattice_angstrom": [[11.336, 0.0, 0.0], [0.0, 11.336, 0.0], [0.0, 0.0, 31.745]], "sites_fractional": [["Ga", 0.0239, 0.0188, 0.445], ["Ga", 0.2272, 0.2247, 0.4468], ["Ga", 0.9636, 0.4733, 0.4345], ["Ga", 0.2656, 0.7757, 0.4524], ["Ga", 0.4827, 0.9826, 0.4483], ["Ga", 0.7623, 0.2897, 0.4573], ["Ga", 0.5149, 0.5123, 0.4475], ["Ga", 0.7355, 0.7074, 0.4485], ["As", 0.1271, 0.3719, 0.4034], ["As", 0.3754, 0.1238, 0.4018], ["As", 0.1273, 0.873, 0.4024], ["As", 0.3755, 0.632, 0.4065], ["As", 0.6242, 0.3722, 0.4036], ["As", 0.8718, 0.1368, 0.4093], ["As", 0.6296, 0.8686, 0.4084], ["As", 0.8717, 0.6278, 0.3967], ["Ga", 0.9957, 0.2474, 0.358], ["Ga", 0.2504, 0.9993, 0.3573], ["Ga", 0.0047, 0.7549, 0.356], ["Ga", 0.2551, 0.5053, 0.359], ["Ga", 0.4997, 0.2489, 0.3578], ["Ga", 0.7518, 0.003, 0.3614], ["Ga", 0.5013, 0.7507, 0.3591], ["Ga", 0.744, 0.4945, 0.3559], ["As", 0.125, 0.125, 0.3125], ["As", 0.375, 0.375, 0.3125], ["As", 0.125, 0.625, 0.3125], ["As", 0.375, 0.875, 0.3125], ["As", 0.625, 0.125, 0.3125], ["As", 0.875, 0.375, 0.3125], ["As", 0.625, 0.625, 0.3125], ["As", 0.875, 0.875, 0.3125], ["Ga", 0.0, 0.0, 0.2678], ["Ga", 0.25, 0.25, 0.2678], ["Ga", 0.0, 0.5, 0.2678], ["Ga", 0.25, 0.75, 0.2678], ["Ga", 0.5, 0.0, 0.2678], ["Ga", 0.75, 0.25, 0.2678], ["Ga", 0.5, 0.5, 0.2678], ["Ga", 0.75, 0.75, 0.2678], ["As", 0.125, 0.375, 0.2232], ["As", 0.375, 0.125, 0.2232], ["As", 0.125, 0.875, 0.2232], ["As", 0.375, 0.625, 0.2232], ["As", 0.625, 0.375, 0.2232], ["As", 0.875, 0.125, 0.2232], ["As", 0.625, 0.875, 0.2232], ["As", 0.875, 0.625, 0.2232], ["Ga", 0.0, 0.25, 0.1786], ["Ga", 0.25, 0.0, 0.1786], ["Ga", 0.0, 0.75, 0.1786], ["Ga", 0.25, 0.5, 0.1786], ["Ga", 0.5, 0.25, 0.1786], ["Ga", 0.75, 0.0, 0.1786], ["Ga", 0.5, 0.75, 0.1786], ["Ga", 0.75, 0.5, 0.1786], ["As", 0.125, 0.125, 0.1339], ["As", 0.375, 0.375, 0.1339], ["As", 0.125, 0.625, 0.1339], ["As", 0.375, 0.875, 0.1339], ["As", 0.625, 0.125, 0.1339], ["As", 0.875, 0.375, 0.1339], ["As", 0.625, 0.625, 0.1339], ["As", 0.875, 0.875, 0.1339], ["Ga", 0.0003, 0.0002, 0.0867], ["Ga", 0.2523, 0.2509, 0.0868], ["Ga", 0.9956, 0.5081, 0.0873], ["Ga", 0.248, 0.7513, 0.0906], ["Ga", 0.5055, 0.9979, 0.0894], ["Ga", 0.7501, 0.2494, 0.0886], ["Ga", 0.5066, 0.4905, 0.0896], ["Ga", 0.756, 0.7471, 0.0867], ["As", 0.122, 0.3847, 0.042], ["As", 0.3992, 0.1324, 0.0438], ["As", 0.1284, 0.8688, 0.042], ["As", 0.3738, 0.6231, 0.0475], ["As", 0.6462, 0.3894, 0.0438], ["As", 0.8734, 0.1246, 0.0406], ["As", 0.6311, 0.8752, 0.0404], ["As", 0.8804, 0.6326, 0.0363], ["Ga", 0.9612, 0.2936, 0.001], ["Ga", 0.2545, 0.0122, 0.0087], ["Ga", 0.0315, 0.7376, 0.9887], ["Ga", 0.234, 0.5282, 0.9998], ["Ga", 0.5612, 0.2344, 0.0022], ["Ga", 0.7485, 0.0045, 0.9913], ["Ga", 0.4834, 0.7576, 0.0049], ["Ga", 0.7629, 0.5182, 0.982], ["O", 0.5016, 0.7366, 0.7906], ["O", 0.213, 0.4323, 0.5549], ["O", 0.8971, 0.4149, 0.6627], ["O", 0.6397, 0.5941, 0.4728], ["La", 0.276, 0.6504, 0.5624], ["O", 0.9287, 0.2536, 0.796], ["O", 0.0143, 0.8607, 0.5703], ["O", 0.9489, 0.9423, 0.4887], ["La", 0.8154, 0.2412, 0.9113], ["O", 0.8354, 0.7158, 0.4956], ["O", 0.803, 0.6769, 0.7451], ["O", 0.9132, 0.5855, 0.8207], ["O", 0.135, 0.2713, 0.6519], ["O", 0.7557, 0.2282, 0.6777], ["La", 0.4684, 0.0487, 0.9219], ["Ta", 0.1459, 0.8077, 0.8154], ["Ta", 0.2893, 0.0411, 0.7312], ["Ta", 0.8881, 0.8437, 0.5289], ["La", 0.4399, 0.9355, 0.8169], ["La", 0.9657, 0.5781, 0.8969], ["Ta", 0.8299, 0.5522, 0.7033], ["O", 0.0167, 0.2529, 0.9479], ["La", 0.2893, 0.6951, 0.905], ["O", 0.653, 0.3899, 0.6068], ["Ta", 0.7909, 0.3242, 0.6245], ["O", 0.276, 0.009, 0.5928], ["O", 0.5456, 0.8943, 0.5761], ["O", 0.516, 0.3025, 0.9504], ["O", 0.3471, 0.5601, 0.8195], ["O", 0.739, 0.8654, 0.7865], ["O", 0.6054, 0.0701, 0.6369], ["O", 0.2491, 0.4827, 0.6555], ["O", 0.1423, 0.1239, 0.7326], ["La", 0.6245, 0.1262, 0.5511], ["O", 0.3437, 0.5071, 0.9534], ["Ta", 0.3694, 0.3704, 0.5392], ["O", 0.6367, 0.1966, 0.7679], ["O", 0.6226, 0.6474, 0.5776], ["O", 0.8712, 0.405, 0.8793], ["La", 0.0838, 0.1175, 0.8118], ["O", 0.8503, 0.7946, 0.8671], ["O", 0.5113, 0.0639, 0.4975], ["La", 0.4273, 0.9262, 0.6362], ["O", 0.8351, 0.3731, 0.9743], ["O", 0.4619, 0.9554, 0.7202], ["La", 0.3107, 0.0592, 0.5229], ["O", 0.9775, 0.8033, 0.7911], ["O", 0.2515, 0.9231, 0.6875], ["O", 0.8828, 0.4435, 0.7437], ["O", 0.1608, 0.4584, 0.8809], ["O", 0.8008, 0.1679, 0.6007], ["O", 0.226, 0.9475, 0.7819], ["O", 0.3445, 0.7335, 0.6245], ["Ta", 0.9716, 0.7593, 0.6187], ["Ta", 0.5068, 0.5981, 0.8229], ["O", 0.908, 0.6639, 0.6664], ["La", 0.7263, 0.4936, 0.5346], ["O", 0.1329, 0.1884, 0.8793], ["O", 0.0043, 0.7849, 0.9335], ["O", 0.9357, 0.0753, 0.6711], ["La", 0.9169, 0.8885, 0.7243], ["La", 0.7655, 0.0795, 0.8068], ["O", 0.8405, 0.7186, 0.5794], ["O", 0.0442, 0.856, 0.6592], ["O", 0.2809, 0.2492, 0.9334], ["O", 0.6049, 0.7815, 0.6478], ["La", 0.1347, 0.052, 0.6424], ["O", 0.8737, 0.0604, 0.8715], ["O", 0.2486, 0.3037, 0.8194], ["O", 0.0631, 0.9226, 0.8534], ["La", 0.5482, 0.175, 0.7045], ["O", 0.5741, 0.4634, 0.8003], ["La", 0.658, 0.7453, 0.909], ["O", 0.4348, 0.6674, 0.702], ["La", 0.0747, 0.4335, 0.6088], ["La", 0.4881, 0.2662, 0.8155], ["O", 0.4568, 0.4439, 0.4962], ["La", 0.2495, 0.7, 0.6892], ["Ta", 0.1471, 0.1437, 0.9433], ["O", 0.1437, 0.1003, 0.4713], ["O", 0.2899, 0.2634, 0.4984], ["Ta", 0.27, 0.338, 0.6857], ["O", 0.357, 0.9001, 0.4722], ["O", 0.4207, 0.4931, 0.578], ["O", 0.1962, 0.3857, 0.7344], ["O", 0.392, 0.1292, 0.7667], ["O", 0.7983, 0.9275, 0.942], ["O", 0.4569, 0.7841, 0.9501], ["O", 0.5529, 0.907, 0.8773], ["La", 0.5047, 0.5514, 0.6421], ["O", 0.2957, 0.8262, 0.8497], ["O", 0.8654, 0.4149, 0.4738], ["Ta", 0.9386, 0.9228, 0.9013], ["O", 0.4148, 0.3757, 0.8782], ["O", 0.4359, 0.2328, 0.5623], ["O", 0.6771, 0.5346, 0.688], ["O", 0.8069, 0.6206, 0.9381], ["O", 0.6882, 0.2445, 0.8522], ["O", 0.6401, 0.1155, 0.9702], ["Ta", 0.7723, 0.0489, 0.6516], ["Ta", 0.2453, 0.3207, 0.8782], ["O", 0.037, 0.0167, 0.9342], ["O", 0.2772, 0.0098, 0.9494], ["O", 0.8814, 0.3979, 0.5803], ["O", 0.1818, 0.7025, 0.7683], ["O", 0.6838, 0.6536, 0.8369], ["O", 0.6048, 0.5298, 0.9567], ["O", 0.0893, 0.6469, 0.607], ["O", 0.6974, 0.2837, 0.5104], ["O", 0.8092, 0.897, 0.6277], ["O", 0.3255, 0.1519, 0.6827], ["La", 0.5924, 0.7897, 0.7248], ["O", 0.1463, 0.6303, 0.9667], ["Ta", 0.8255, 0.7314, 0.8106], ["Ta", 0.6707, 0.7981, 0.5935], ["La", 0.1625, 0.5085, 0.7988], ["O", 0.1266, 0.6772, 0.8525], ["O", 0.7528, 0.9192, 0.546], ["O", 0.7297, 0.9822, 0.7043], ["Ta", 0.4804, 0.4514, 0.9292], ["La", 0.9517, 0.2445, 0.7208], ["O", 0.1474, 0.1382, 0.0026], ["La", 0.7918, 0.4075, 0.8133], ["O", 0.9289, 0.047, 0.7638], ["O", 0.4907, 0.6013, 0.8858], ["O", 0.4229, 0.1092, 0.8576], ["O", 0.2174, 0.7102, 0.5009], ["O", 0.4362, 0.3586, 0.6879]]}, "structure_after_r2scan": {"lattice_angstrom": [[11.336, 0.0, 0.0], [0.0, 11.336, 0.0], [0.0, 0.0, 31.745]], "sites_fractional": [["Ga", 0.019, 0.0187, 0.4475], ["Ga", 0.2253, 0.2249, 0.4436], ["Ga", 0.9582, 0.4714, 0.436], ["Ga", 0.2593, 0.7714, 0.4522], ["Ga", 0.4748, 0.979, 0.4482], ["Ga", 0.7595, 0.2808, 0.4566], ["Ga", 0.5158, 0.511, 0.4493], ["Ga", 0.7339, 0.7101, 0.4495], ["As", 0.1222, 0.3735, 0.4027], ["As", 0.3739, 0.1219, 0.4006], ["As", 0.1211, 0.8723, 0.4033], ["As", 0.3747, 0.6292, 0.4073], ["As", 0.6222, 0.371, 0.4038], ["As", 0.8699, 0.1336, 0.4089], ["As", 0.6254, 0.8677, 0.4087], ["As", 0.8689, 0.6266, 0.3975], ["Ga", 0.9941, 0.2462, 0.358], ["Ga", 0.2469, 0.9965, 0.3577], ["Ga", 0.0022, 0.7526, 0.3565], ["Ga", 0.2539, 0.5045, 0.3592], ["Ga", 0.4989, 0.2485, 0.3576], ["Ga", 0.7493, 0.0005, 0.3615], ["Ga", 0.4998, 0.749, 0.3595], ["Ga", 0.7429, 0.493, 0.3565], ["As", 0.125, 0.125, 0.3125], ["As", 0.375, 0.375, 0.3125], ["As", 0.125, 0.625, 0.3125], ["As", 0.375, 0.875, 0.3125], ["As", 0.625, 0.125, 0.3125], ["As", 0.875, 0.375, 0.3125], ["As", 0.625, 0.625, 0.3125], ["As", 0.875, 0.875, 0.3125], ["Ga", 0.0, 0.0, 0.2678], ["Ga", 0.25, 0.25, 0.2678], ["Ga", 0.0, 0.5, 0.2678], ["Ga", 0.25, 0.75, 0.2678], ["Ga", 0.5, 0.0, 0.2678], ["Ga", 0.75, 0.25, 0.2678], ["Ga", 0.5, 0.5, 0.2678], ["Ga", 0.75, 0.75, 0.2678], ["As", 0.125, 0.375, 0.2232], ["As", 0.375, 0.125, 0.2232], ["As", 0.125, 0.875, 0.2232], ["As", 0.375, 0.625, 0.2232], ["As", 0.625, 0.375, 0.2232], ["As", 0.875, 0.125, 0.2232], ["As", 0.625, 0.875, 0.2232], ["As", 0.875, 0.625, 0.2232], ["Ga", 0.0, 0.25, 0.1786], ["Ga", 0.25, 0.0, 0.1786], ["Ga", 0.0, 0.75, 0.1786], ["Ga", 0.25, 0.5, 0.1786], ["Ga", 0.5, 0.25, 0.1786], ["Ga", 0.75, 0.0, 0.1786], ["Ga", 0.5, 0.75, 0.1786], ["Ga", 0.75, 0.5, 0.1786], ["As", 0.125, 0.125, 0.1339], ["As", 0.375, 0.375, 0.1339], ["As", 0.125, 0.625, 0.1339], ["As", 0.375, 0.875, 0.1339], ["As", 0.625, 0.125, 0.1339], ["As", 0.875, 0.375, 0.1339], ["As", 0.625, 0.625, 0.1339], ["As", 0.875, 0.875, 0.1339], ["Ga", 0.0009, 0.0, 0.086], ["Ga", 0.2551, 0.2458, 0.0861], ["Ga", 0.9962, 0.5065, 0.0876], ["Ga", 0.2496, 0.7486, 0.0906], ["Ga", 0.5063, 0.9971, 0.0885], ["Ga", 0.7511, 0.2473, 0.0879], ["Ga", 0.5065, 0.491, 0.0892], ["Ga", 0.7567, 0.7459, 0.0869], ["As", 0.1214, 0.3785, 0.0436], ["As", 0.4015, 0.1286, 0.0412], ["As", 0.1261, 0.8615, 0.0428], ["As", 0.3726, 0.6191, 0.0471], ["As", 0.6449, 0.3881, 0.0433], ["As", 0.8704, 0.1208, 0.0395], ["As", 0.6303, 0.8707, 0.0401], ["As", 0.8747, 0.626, 0.0372], ["Ga", 0.9588, 0.2945, 0.0025], ["Ga", 0.2602, 0.9956, 0.0082], ["Ga", 0.0229, 0.7291, 0.9912], ["Ga", 0.2308, 0.5195, 0.001], ["Ga", 0.5622, 0.236, 0.9994], ["Ga", 0.7432, 0.9962, 0.989], ["Ga", 0.4869, 0.7481, 0.0036], ["Ga", 0.7516, 0.5155, 0.9805], ["O", 0.4858, 0.7249, 0.7923], ["O", 0.2003, 0.4189, 0.5543], ["O", 0.8779, 0.4002, 0.664], ["O", 0.6403, 0.5957, 0.4736], ["La", 0.2504, 0.6386, 0.5628], ["O", 0.9729, 0.2814, 0.7966], ["O", 0.0003, 0.8656, 0.5784], ["O", 0.9504, 0.9623, 0.4961], ["La", 0.8193, 0.2253, 0.9143], ["O", 0.8391, 0.7395, 0.4927], ["O", 0.7971, 0.66, 0.7467], ["O", 0.9103, 0.5726, 0.8216], ["O", 0.1138, 0.2489, 0.6499], ["O", 0.7297, 0.2132, 0.6776], ["La", 0.4605, 0.0783, 0.9186], ["Ta", 0.1385, 0.7767, 0.8146], ["Ta", 0.2644, 0.0144, 0.7297], ["Ta", 0.8814, 0.8547, 0.5323], ["La", 0.4194, 0.9339, 0.8162], ["La", 0.9643, 0.5618, 0.9002], ["Ta", 0.8062, 0.5367, 0.7043], ["O", 0.0244, 0.2502, 0.9511], ["La", 0.2558, 0.7512, 0.9165], ["O", 0.6343, 0.3748, 0.6061], ["Ta", 0.7722, 0.3111, 0.6259], ["O", 0.26, 0.9963, 0.5908], ["O", 0.53, 0.872, 0.5741], ["O", 0.5128, 0.299, 0.9477], ["O", 0.347, 0.5078, 0.8076], ["O", 0.7357, 0.85, 0.7844], ["O", 0.5869, 0.0528, 0.6345], ["O", 0.2307, 0.4594, 0.6566], ["O", 0.1093, 0.0793, 0.7323], ["La", 0.6151, 0.1142, 0.5519], ["O", 0.333, 0.4914, 0.9549], ["Ta", 0.361, 0.3654, 0.5382], ["O", 0.6011, 0.168, 0.7736], ["O", 0.6185, 0.631, 0.5796], ["O", 0.867, 0.3936, 0.8824], ["La", 0.0583, 0.1029, 0.8156], ["O", 0.8419, 0.7902, 0.8667], ["O", 0.5002, 0.0567, 0.4982], ["La", 0.4094, 0.9069, 0.6344], ["O", 0.8394, 0.3764, 0.9739], ["O", 0.4439, 0.9371, 0.7202], ["La", 0.2992, 0.0575, 0.5223], ["O", 0.9757, 0.7998, 0.7928], ["O", 0.2363, 0.8975, 0.6844], ["O", 0.8484, 0.4214, 0.7441], ["O", 0.1416, 0.4223, 0.8809], ["O", 0.788, 0.1548, 0.6021], ["O", 0.2161, 0.9127, 0.7801], ["O", 0.3283, 0.7135, 0.6246], ["Ta", 0.9502, 0.7448, 0.6215], ["Ta", 0.4877, 0.5798, 0.8215], ["O", 0.8765, 0.6421, 0.6631], ["La", 0.7016, 0.4723, 0.5355], ["O", 0.1239, 0.1618, 0.8823], ["O", 0.0125, 0.7773, 0.9347], ["O", 0.9143, 0.0606, 0.6732], ["La", 0.8996, 0.9021, 0.7304], ["La", 0.7223, 0.0505, 0.8178], ["O", 0.8291, 0.7184, 0.5769], ["O", 0.0186, 0.8342, 0.6653], ["O", 0.2827, 0.2151, 0.9336], ["O", 0.5862, 0.7671, 0.6474], ["La", 0.109, 0.0236, 0.64], ["O", 0.8838, 0.0494, 0.8685], ["O", 0.2308, 0.2805, 0.8199], ["O", 0.0663, 0.8972, 0.8603], ["La", 0.5286, 0.1459, 0.7068], ["O", 0.5786, 0.4512, 0.8039], ["La", 0.6503, 0.7481, 0.9059], ["O", 0.418, 0.6564, 0.7022], ["La", 0.0583, 0.4141, 0.6081], ["La", 0.4473, 0.2756, 0.8066], ["O", 0.4708, 0.4369, 0.4991], ["La", 0.2309, 0.6806, 0.6914], ["Ta", 0.1363, 0.1246, 0.9463], ["O", 0.1417, 0.1044, 0.4696], ["O", 0.2903, 0.2688, 0.4939], ["Ta", 0.2479, 0.3129, 0.6858], ["O", 0.3469, 0.8986, 0.4708], ["O", 0.4037, 0.4925, 0.5767], ["O", 0.1611, 0.3505, 0.733], ["O", 0.3597, 0.1096, 0.7657], ["O", 0.7883, 0.9165, 0.94], ["O", 0.4549, 0.7773, 0.9493], ["O", 0.559, 0.9313, 0.872], ["La", 0.4894, 0.5506, 0.6405], ["O", 0.2901, 0.81, 0.8502], ["O", 0.8588, 0.4065, 0.4731], ["Ta", 0.9383, 0.9096, 0.9002], ["O", 0.4003, 0.3613, 0.8786], ["O", 0.4194, 0.228, 0.5625], ["O", 0.6521, 0.5278, 0.6905], ["O", 0.7974, 0.621, 0.9381], ["O", 0.6978, 0.225, 0.8574], ["O", 0.6456, 0.1181, 0.9684], ["Ta", 0.7523, 0.0374, 0.6525], ["Ta", 0.2378, 0.2929, 0.8792], ["O", 0.0134, 0.0113, 0.9401], ["O", 0.2669, 0.976, 0.9481], ["O", 0.8627, 0.3832, 0.5809], ["O", 0.1648, 0.666, 0.7703], ["O", 0.6788, 0.6488, 0.8361], ["O", 0.5911, 0.5275, 0.9573], ["O", 0.0677, 0.6322, 0.608], ["O", 0.692, 0.2662, 0.5091], ["O", 0.7879, 0.8821, 0.6297], ["O", 0.2961, 0.1277, 0.6823], ["La", 0.5772, 0.7736, 0.7256], ["O", 0.1364, 0.6203, 0.9704], ["Ta", 0.8166, 0.715, 0.8108], ["Ta", 0.6586, 0.7866, 0.594], ["La", 0.1312, 0.4662, 0.802], ["O", 0.1231, 0.6566, 0.8562], ["O", 0.7409, 0.923, 0.548], ["O", 0.7043, 0.9727, 0.705], ["Ta", 0.468, 0.4519, 0.9273], ["La", 0.9449, 0.2382, 0.7231], ["O", 0.1511, 0.1205, 0.005], ["La", 0.7869, 0.3911, 0.8171], ["O", 0.8873, 0.0658, 0.7711], ["O", 0.4797, 0.5866, 0.8828], ["O", 0.3971, 0.1182, 0.8551], ["O", 0.2081, 0.7041, 0.5], ["O", 0.4119, 0.3283, 0.6959]]}, "definitions": "The barrier for holes is the channel's valence edge less the insulator's, and that for electrons is the insulator's conduction edge less the channel's. By our own rule, the glass's valence edge passes over one filled level for every 20 anions, which in oxides usually puts it 0.2 to 0.7 eV under the highest, and with nitrogen can put it further. Its conduction edge passes over up to as many empty levels that are spread over fewer than ten atoms.", "run_times": ["r²SCAN and HSE06 on the channel's crystal in our DFT code (8 atoms): 46 s on 16 vCPUs (Intel Xeon).", "melt, quench and vibrations of the glass with PET-MAD, 6 runs (93 atoms): 707 to 1,874 s each on 4 vCPUs (AMD EPYC, Intel Xeon).", "r²SCAN relaxation of the glass in our DFT code, 6 runs (93 atoms): 169 to 746 s each on 16 vCPUs (AMD EPYC, Intel Xeon).", "levels of the glass in our DFT code, once with HSE06 and twice with dielectric-dependent PBE0, 6 runs (93 atoms): 213 to 417 s each on 16 vCPUs (AMD EPYC, Intel Xeon).", "melt and quench of the insulator on the channel with PET-MAD, 10 runs (216 atoms): 436 to 1,145 s each on 16 vCPUs (AMD EPYC, Intel Xeon).", "r²SCAN relaxation of the stack in our DFT code, 10 runs (216 atoms): 222 to 1,142 s each on 16 vCPUs (AMD EPYC, Intel Xeon)."]}